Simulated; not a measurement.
{"formula": "RbKPtP2", "space_group": "Cmcm", "property": "effective masses", "method": {"name": "r²SCAN+rVV10 without spin–orbit coupling or phonons, as the bare bands' conductivity masses, averaged over each edge's carriers at 300 K", "program": "The DFT code and BoltzTraP2 26.3.1"}, "notes": ["A carrier's mass is the harmonic mean over directions.", "The distance to the next band is the least at one k-point, among the states within 0.1 eV of the edge.", "Spin–orbit coupling on its heavy atoms can change the masses markedly.", "Values are capped at 50 mₑ. A heavier mass is only rough, and the interpolation's noise can make it far too light.", "Coordinates of k are in the reciprocal axes of the conventional cell."], "caution": "Some of these results are doubtful; see the notes after them.", "values": {"electron_mass_mₑ": 1.1, "electron_masses_by_direction_mₑ": {"along a": 0.49, "along c": 2.0, "along b": 4.5}, "electron_density_of_states_mass_mₑ": 3.2, "effective_density_of_conduction_states_at_300_K_per_cm3": 1.5e+20, "conduction_bottom_at": "near k = (0.53, 0.04, 0.32)", "distance_to_the_next_conduction_band_eV": 0.0, "hole_mass_mₑ": 0.43, "hole_masses_by_direction_mₑ": {"along c": 0.14, "along a": 34, "along b": "over 50"}, "hole_density_of_states_mass_mₑ": 4.3, "effective_density_of_valence_states_at_300_K_per_cm3": 2.2e+20, "valence_top_at": "zone-boundary point k = (0.5, 0.5, 0)", "distance_to_the_next_valence_band_eV": 1.03}, "structure": {"cell": {"a": 6.199, "b": 14.765, "c": 5.973}, "sites": [["Rb", "4c", 0, 0.2095, 0.25], ["K", "4c", 0, 0.5703, 0.25], ["Pt", "4a", 0, 0, 0], ["P", "8g", 0.176, 0.8957, 0.25]], "relaxed_in": "r²SCAN+rVV10", "starting_structure": "a calculated one, made by putting other elements into a structure from the Materials Project or the Crystallography Open Database and relaxing it with the learned potential PET-OMat"}, "ground_state": {"method": "r²SCAN+rVV10", "program": "dft", "energy_above_hull_meV_per_atom": 32, "magnetic_order": "none"}, "notes_on_the_results": {"notes": ["Holes, whose edge lies at the zone-boundary point k = (0.5, 0.5, 0): 0.14 mₑ along c, 34.5 along a and 330 along b, with a harmonic mean of 0.43. Their density-of-states mass, with all bands and valleys, is 4.27 mₑ. At the edge's own wavevector, the next band lies 1.12 eV lower. Among the states within 0.1 eV of the edge, that vertical distance falls to about 1.03 eV.", "HSE06 puts the conduction bottom at Γ, so the electrons' masses may differ from these.", "The gap of these bands, 0.66 eV, is well under HSE06's with spin–orbit coupling, 1.18, so a light band's mass is probably too light.", "The remaining notes are on the crystal's structure and ground state.", "At its size, the gap in r²SCAN+rVV10 is typically 20 to 40% too narrow, by our tests, and can be under half the real one."], "on_the_method": {"known_error": "These bands' gap is far from HSE06's, which our tests don't cover, and a light band's mass can then be off by a factor of two or more."}}, "run_times": {"this_property": ["r²SCAN+rVV10 single point with band energies, 6 runs (10 atoms, 96 k-points): from 6 s (bands at 250 k-points) to 19 s (bands at 211 k-points) on 16 vCPUs, summing to 85 s.", "r²SCAN+rVV10 single point with band energies (10 atoms, 96 k-points, bands at 2 k-points): 12 s on 4 vCPUs (Intel Xeon).", "BoltzTraP2, band interpolation and Boltzmann transport (10 atoms, 4 bands, 717 irreducible k-points): 14 s on 4 vCPUs (Intel Xeon).", "Together these used 24 vCPU-minutes."]}}